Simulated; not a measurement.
{"formula": "Ba2YPd3Sb4", "space_group": "P-4m2", "property": "Mössbauer parameters", "of": {"nucleus": "121Sb"}, "method": {"name": "r²SCAN+rVV10", "program": "dft", "known_error": "In our tests its isomer shifts missed 16 measured ones by 0.5 mm/s on average, and its quadrupole couplings missed 83 measured ones of various elements, three of them Sb's, by 10% in the median."}, "notes": ["The parameters are for atoms at rest. Velocities are for the γ ray of 37.13 keV. The coupling is eQVzz, for the ground level's tabulated quadrupole moment Q of −543 mb (Stone, IAEA, INDC(NDS)-0833, 2021). A site's number counts its element's sites in the structure's order.", "The isomer shift is against InSb, from the density at the nucleus by a straight line that is fitted to the measured shifts of 16 sites. In our tests that line put InSb itself at +0.47 mm/s, and not at zero. How well it ranks similar crystals hasn't been tested.", "Spin–orbit coupling is left out, which can move the gradients at and beside Sb. In our tests it moved some heavy elements' by next to nothing, and Bi's in Bi₂Se₃ by over half."], "structure": {"cell": {"a": 4.732, "c": 11.725}, "sites": [["Ba", "2g", 0, 0.5, 0.2668], ["Y", "1a", 0, 0, 0], ["Pd", "1b", 0.5, 0.5, 0], ["Pd", "2g", 0, 0.5, 0.6122], ["Sb", "1c", 0.5, 0.5, 0.5], ["Sb", "1d", 0, 0, 0.5], ["Sb", "2g", 0, 0.5, 0.8486]], "relaxed_in": "r²SCAN+rVV10", "starting_structure": "a calculated one from the Alexandria database"}, "values": {"sites": {"Sb1": {"isomer_shift_mm_per_s": -0.42, "quadrupole_coupling_mm_per_s": 11.16, "Vzz_1e21_V_per_m2": -25.5, "asymmetry": 0, "Vzz_axis": "along c"}, "Sb2": {"isomer_shift_mm_per_s": -0.46, "quadrupole_coupling_mm_per_s": 11.25, "Vzz_1e21_V_per_m2": -25.7, "asymmetry": 0, "Vzz_axis": "along c"}, "Sb3": {"isomer_shift_mm_per_s": 1.32, "quadrupole_coupling_mm_per_s": 9.04, "Vzz_1e21_V_per_m2": -20.6, "asymmetry": 0.26, "Vzz_axis": "at right angles to c"}}, "mean_isomer_shift_mm_per_s": 0.44}, "ground_state": {"method": "r²SCAN+rVV10", "program": "dft", "energy_above_hull_meV_per_atom": 77, "magnetic_order": "none"}, "notes_on_the_results": {"notes": ["By Löwdin's projections, Sb1's valence shell holds 1.61 s and 3.35 p electrons, of which the p orbital along the axis of Vzz holds 1.29 electrons, and the two across it 1.03 each on average; Sb2's valence shell holds 1.61 s and 3.36 p electrons, of which the p orbital along the axis of Vzz holds 1.29 electrons, and the two across it 1.03 each on average; Sb3's valence shell holds 1.50 s and 3.83 p electrons, of which the p orbital along the axis of Vzz holds 1.35 electrons, and the two across it 1.24 each on average. These counts move charge from anions to cations, so they compare only between sites with like neighbours, and to about 0.03 electron. In our tests such counts followed large changes of a gradient, but not always those of about 10%. In a few test crystals an s electron was worth about −19 mm/s of shift, and a p electron +1."]}, "run_times": {"this_property": ["r²SCAN+rVV10 single point with electric field gradients, 2 runs (10 atoms): 22 s (726 k-points) and 32 s (1,440 k-points) on 16 vCPUs (AMD EPYC).", "r²SCAN+rVV10 single point (10 atoms, 384 k-points): 52 s on 4 vCPUs (AMD EPYC).", "Together these used 18 vCPU-minutes."]}}